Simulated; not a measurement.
{"series": "Ru(dmbd)(CO)3* → Ru(CO)3* + dmbd* (dmbd is 2,3-dimethylbutadiene, C6H10) on Ru(10-15)", "what_changes": "the layer that covers the face", "about": "These values are gathered from the members' own records, and the series may have further members that aren't given here. A pair of members is compared in the methods that have both. The methods disagree on it if two put it in opposite orders, each by more than any stated margin, and it's otherwise too close to tell if one is within that margin. Signs are counted likewise. A percentage is null where the mean size is within the margin. Agreement between methods doesn't show that they're right.", "quantities": [{"quantity": "the top above the free molecule, in eV", "methods_and_checks": ["Plane-wave PAW DFT. rev-vdW-DF2 made the structures and vibrations, from starts that learned potentials proposed, and r²SCAN+rVV10, optB88-vdW and RPBE are single points on those structures. optB88-vdW is close kin to rev-vdW-DF2, so their agreement shows little. RPBE has no dispersion, so it binds large fragments too weakly, to the slab and to each other. A star marks what is adsorbed. Energies are electronic, with no zero-point energy unless they say so. PET-MAD ran with D3 dispersion. A covered cell keeps its whole layer, and no barrier to getting through that is counted. Against 15 barriers of small molecules on Ru, Rh, Ir and NiAl, derived from measurements (three are those of functionals that match molecular beams, one of them RPBE), the mean absolute error was 0.41 eV (46% of the mean size) in rev-vdW-DF2, 0.50 (55%) in r²SCAN+rVV10, 0.35 (39%) in optB88-vdW and 0.16 (18%) in RPBE. On average rev-vdW-DF2 put the 7 from the gas 0.56 eV (77%) too low, the 5 splittings on the surface 0.29 eV (31%) too low and the 3 recombinations 0.28 eV (22%) too high. In rev-vdW-DF2, 29 differences between them of over 0.2 eV (0.87 on average) were 58% off, and 86% had the right sign. So rev-vdW-DF2 missed our pass mark (0.2 eV and 25%, with differences under 50% off and 85% right in sign). RPBE met it. Trends between faces are barely tested. No measured case had a halogen, a precursor or a large ligand, or was on Mo or a silicide. That check is of clean faces. Among spectators only two values were checked, water's binding among O on Ru and CO's barrier to burning among O on Rh (with 0.44 of a layer, against the measured 0.5), and the mean absolute error was 0.18 eV (20% of the mean size) in rev-vdW-DF2, 0.33 (37%) in r²SCAN+rVV10, 0.18 (21%) in optB88-vdW and 0.27 (30%) in RPBE. These are too few for a pass."], "members": [{"member": "none", "rev-vdW-DF2": -4.29, "r²SCAN+rVV10": -5.05, "optB88-vdW": -4.09, "RPBE": -1.3}, {"member": "dmbd*, 2 in the cell, or 1.2 a nm² (dmbd is 2,3-dimethylbutadiene, C6H10)", "note": "Its own record lists doubts.", "rev-vdW-DF2": -3.88, "r²SCAN+rVV10": -4.43, "optB88-vdW": -3.76, "RPBE": -0.39}, {"member": "CO*, 10 in the cell, or 5.9 a nm²", "note": "In DFT a rough band between a minimum of the reactants and one of the products showed no saddle above both, so the top is the highest minimum on it. Its own record lists doubts.", "rev-vdW-DF2": -3.25, "r²SCAN+rVV10": -3.93, "optB88-vdW": -3.21, "RPBE": 0.49}, {"member": "NH*, 10 in the cell, or 5.9 a nm²", "note": "Its own record lists doubts. ", "r²SCAN+rVV10": -2.73, "optB88-vdW": -2.31, "RPBE": 0.22}, {"member": "O*, 10 in the cell, or 5.9 a nm²", "note": "Its own record lists doubts. ", "rev-vdW-DF2": -2.08, "r²SCAN+rVV10": -2.51, "optB88-vdW": -2.13, "RPBE": 0.63}, {"member": "H*, 20 in the cell, or 11.8 a nm²", "note": "The reactants are still whole on both sides of this saddle, so it only changes how they're bound. Its own record lists doubts.", "rev-vdW-DF2": -2.1, "r²SCAN+rVV10": -2.73, "optB88-vdW": -1.73, "RPBE": 1.37}]}]}